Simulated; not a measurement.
{"material": "amorphous SiO₂/largely crystalline HfO₂ with an oxide layer of 50% Tb and 50% Zr", "family": "dipole layers between amorphous silica and largely crystalline hafnia", "design": {"dopant": "Zr", "codopant": "Tb", "share": 50}, "added_cations_1e14_per_cm2": {"Tb": 3.63, "Zr": 3.63}, "method": "Learned potentials made this structure. NEP89 quenched the two films, and PET-MAD relaxed them, and then, with every mass set to 25 u, melted the middle of the stack at 5000 K, held it at 3200 K for 4.5 ps, cooled it to 1400 K in 9 ps and then to 100 K, and relaxed it. r²SCAN in our DFT code at 500 eV (PAW, Γ point, dipole correction) then relaxed it for up to 12 steps, towards 0.12 eV/Å. Atoms tagged 0 stayed where the potentials put them, and those tagged 2 moved as one body. The undoped stacks' and crystalline oxides' values were calculated beforehand in our DFT code, with the same PAW files. A threshold shift is the vacuum step of a blank, which is the same stack with a layer of HfO₂, less this stack's. The learned potential is poor for open 4f shells, so it melted Y in place of Tb, and only the DFT relaxation tells the two apart. There Tb is trivalent, with its 4f electrons held in the core, so their levels are left out of the gap.", "check_against_measurements": "This method missed its check: for six elements, differences between mean shifts were 0.32 V off, where 0.25 was allowed and predicting no change gives 0.44. That supports a large change's direction, and not its size. The other quantities are unchecked. No measured shift was compared for Tb. No measured shift was compared for Zr.", "limits": "There is no silicon channel, gate metal or fixed charge, and the layer was put at the interface by hand. The potentials have no explicit long-range electrostatics. PET-MAD's energies favour large dipoles more than r²SCAN's do, so it probably exaggerates differences between layers. The slab's free faces can set its gap. The melt's height is fixed by an assumed volume for each oxide, which the added thickness mostly repeats.", "note": "This is one small glass. Its step scatters from glass to glass by 0.6 to 1.2 V, depending on the layer, so only the mean of many is a prediction. A state's shares are as our DFT code divides it among the atoms, and another division would give other shares.", "caution": "Some of these results are doubtful; see the notes after them.", "zero_of_the_shifts": "The blank only adds HfO₂ to HfO₂, which should shift nothing, yet its vacuum step lies 0.26 ± 0.05 V from that of the stack with no layer, for an unknown cause. So the zero of these shifts is unsure by about that much, and those from the blank were mostly more negative than the measured ones.", "threshold_shift_of_all_cells_V": {"mean": -0.348, "standard_error": 0.06, "cells": 125, "mean_from_the_stack_with_no_layer": -0.085}, "r2SCAN": {"vacuum_step_hafnia_less_silica_eV": -1.232, "slab_gap_eV": 4.35, "highest_filled_state_shares": {"O": 0.95, "Si": 0.0, "Hf": 0.04, "Tb": 0.0, "Zr": 0.01}, "lowest_empty_state_shares": {"O": 0.4, "Si": 0.0, "Hf": 0.59, "Tb": 0.0, "Zr": 0.0}, "threshold_shift_V": -0.39, "largest_force_left_eV_per_angstrom": 0.082, "dopants": {"Tb": {"effective_coordination_number": 5.66, "oxygen_bond_angstrom": 2.305, "share_of_its_oxygens_on_Si": 0.16, "share_of_its_oxygens_on_Hf": 0.68}, "Zr": {"effective_coordination_number": 5.11, "oxygen_bond_angstrom": 2.07, "share_of_its_oxygens_on_Si": 0.3, "share_of_its_oxygens_on_Hf": 0.6}}, "Si_O_Si_bridges": 44, "oxygens_on_one_Si": 8, "O_O_bonds": 0}, "structure_from_the_learned_potentials": {"cell_angstrom": [10.5, 10.5, 29.0], "elements": "O Si O Si O O O Si Si Si Si O O O O O O O Si O O O O O O O O Si Si O O O Si Si Si Si O O O O O Si O Si Si O O Si O O O Si Si Si O O Si O O O O O O O O O O Si Si O O Si O O O O Hf O Hf O Hf O O O O O O O Hf O O O O Hf O Hf Hf Hf Hf Hf O O O O O O O O Hf Hf O O O O O O O O Hf Hf O O Hf O Hf O O Hf O Hf O Hf O O Hf O Hf O Hf Hf O Hf O O O Tb O Tb O Zr Tb O Zr O Tb O O O O O Zr O Zr O O O", "tags": "1110001101110111100011001101110100101100111100011110000000010000010000011221121111111212211212212211222212111121112221121222222221121121221211221111111111111111111111", "positions_angstrom": [[8.7, 4.011, 11.83], [4.763, 5.176, 12.763], [6.134, 2.849, 9.476], [8.991, 2.382, 6.433], [5.299, 9.043, 7.332], [9.316, 6.219, 5.347], [1.966, 6.739, 14.004], [9.148, 2.47, 11.463], [4.609, 7.704, 7.915], [0.755, 7.234, 13.068], [5.792, 4.317, 10.085], [1.849, 9.815, 9.864], [9.418, 9.768, 7.694], [0.088, 2.598, 10.715], [7.052, 5.296, 9.78], [4.191, 9.02, 11.9], [4.48, 5.073, 9.473], [3.86, 3.095, 8.22], [1.38, 1.75, 6.792], [6.755, 5.609, 5.339], [0.176, 5.748, 12.562], [4.44, 7.763, 9.523], [10.026, 8.776, 5.346], [5.055, 3.831, 6.08], [8.373, 6.643, 12.409], [8.2, 1.668, 10.401], [8.08, 2.36, 7.787], [4.644, 7.677, 11.118], [9.284, 5.509, 11.685], [0.287, 7.189, 17.013], [10.437, 7.407, 7.544], [9.205, 1.769, 12.925], [5.292, 5.45, 6.013], [2.692, 6.386, 6.364], [2.544, 0.695, 9.446], [8.342, 5.941, 8.973], [6.249, 7.554, 11.372], [9.542, 5.726, 10.078], [0.071, 2.704, 6.705], [8.96, 0.892, 5.728], [2.065, 4.183, 9.955], [1.63, 3.009, 10.993], [1.289, 7.982, 11.76], [0.778, 9.304, 10.953], [9.948, 10.167, 6.196], [8.339, 5.241, 7.532], [8.464, 3.611, 5.514], [7.273, 1.757, 9.058], [0.465, 10.414, 12.025], [6.367, 0.702, 13.621], [5.344, 4.112, 11.652], [4.161, 2.634, 6.698], [5.199, 0.071, 7.847], [8.218, 5.172, 5.913], [0.951, 0.298, 6.194], [2.693, 2.35, 6.026], [10.4, 7.28, 5.914], [2.547, 5.174, 7.457], [3.906, 0.121, 8.825], [10.077, 8.748, 10.022], [8.208, 7.57, 8.813], [5.4, 6.366, 7.38], [3.919, 6.022, 5.33], [6.625, 0.3, 8.554], [1.715, 1.569, 8.355], [2.605, 1.704, 10.742], [4.995, 1.237, 6.721], [9.597, 8.398, 8.544], [3.162, 4.442, 8.785], [3.12, 7.67, 7.258], [1.366, 6.71, 5.512], [6.87, 7.09, 12.791], [7.988, 9.7, 15.748], [1.969, 9.684, 23.666], [1.97, 6.186, 23.67], [3.864, 4.634, 14.017], [4.73, 4.635, 19.523], [1.967, 2.684, 23.667], [6.448, 8.174, 16.045], [3.335, 6.183, 19.782], [1.694, 9.952, 18.359], [2.96, 1.02, 18.092], [10.494, 2.675, 19.998], [5.004, 6.692, 15.947], [5.159, 2.945, 15.947], [4.374, 4.437, 21.657], [6.087, 8.04, 18.071], [9.623, 4.442, 21.656], [3.12, 7.935, 23.242], [3.367, 4.382, 18.078], [8.47, 9.476, 19.193], [9.627, 7.934, 21.657], [10.302, 8.123, 14.048], [3.116, 0.935, 23.239], [6.894, 0.937, 21.853], [9.971, 8.931, 15.793], [0.534, 9.684, 22.137], [5.784, 6.186, 22.141], [4.327, 7.962, 19.504], [7.535, 7.845, 19.536], [9.62, 0.941, 21.654], [1.649, 4.437, 21.852], [9.66, 9.688, 23.605], [9.658, 2.689, 23.607], [0.496, 4.502, 17.883], [9.662, 6.186, 23.612], [6.126, 5.787, 13.416], [8.22, 7.168, 15.997], [9.377, 5.787, 16.793], [9.723, 4.465, 19.519], [6.898, 4.438, 21.851], [8.616, 6.317, 18.865], [10.162, 0.391, 15.006], [5.908, 4.545, 17.842], [4.37, 0.936, 21.657], [7.221, 6.186, 23.67], [4.411, 9.687, 23.614], [1.707, 2.721, 15.325], [4.435, 4.778, 16.271], [8.365, 0.937, 23.238], [3.271, 9.668, 19.697], [4.411, 6.184, 23.61], [8.37, 7.935, 23.241], [1.654, 7.936, 21.851], [3.116, 4.434, 23.241], [7.218, 2.688, 23.668], [6.901, 7.935, 21.853], [5.78, 2.687, 22.14], [7.22, 9.685, 23.667], [9.435, 0.724, 19.54], [0.594, 5.914, 19.954], [5.782, 9.685, 22.142], [5.269, 2.69, 19.936], [5.85, 6.373, 20.06], [0.531, 2.687, 22.138], [1.449, 9.433, 16.339], [8.368, 4.437, 23.24], [1.645, 0.936, 21.85], [1.883, 5.936, 18.33], [0.533, 6.187, 22.141], [7.92, 1.901, 18.994], [4.608, 0.754, 19.436], [4.376, 7.942, 21.66], [4.408, 2.686, 23.609], [4.01, 6.376, 11.915], [3.905, 1.228, 16.112], [0.074, 0.773, 17.858], [10.343, 2.63, 16.641], [6.519, 8.286, 13.852], [4.914, 9.925, 13.527], [2.92, 7.779, 15.761], [8.11, 2.23, 15.911], [6.855, 2.693, 17.516], [2.817, 7.867, 17.988], [1.208, 1.148, 13.557], [4.716, 9.374, 15.549], [5.58, 1.001, 17.697], [1.68, 3.301, 12.608], [10.284, 4.697, 15.298], [8.659, 4.006, 17.681], [8.171, 0.88, 14.498], [2.495, 5.556, 16.155], [1.613, 4.581, 14.383], [5.739, 9.579, 20.064], [0.541, 9.858, 19.985], [3.296, 0.513, 14.024]]}, "structure_after_r2SCAN": {"cell_angstrom": [10.5, 10.5, 29.0], "elements": "O Si O Si O O O Si Si Si Si O O O O O O O Si O O O O O O O O Si Si O O O Si Si Si Si O O O O O Si O Si Si O O Si O O O Si Si Si O O Si O O O O O O O O O O Si Si O O Si O O O O Hf O Hf O Hf O O O O O O O Hf O O O O Hf O Hf Hf Hf Hf Hf O O O O O O O O Hf Hf O O O O O O O O Hf Hf O O Hf O Hf O O Hf O Hf O Hf O O Hf O Hf O Hf Hf O Hf O O O Tb O Tb O Zr Tb O Zr O Tb O O O O O Zr O Zr O O O", "tags": "1110001101110111100011001101110100101100111100011110000000010000010000011221121111111212211212212211222212111121112221121222222221121121221211221111111111111111111111", "positions_angstrom": [[8.796, 3.996, 11.773], [4.991, 5.057, 12.654], [6.129, 2.822, 9.36], [8.991, 2.382, 6.433], [5.299, 9.043, 7.332], [9.316, 6.219, 5.347], [2.239, 6.528, 13.808], [9.219, 2.458, 11.392], [4.609, 7.704, 7.915], [1.017, 7.1, 12.922], [5.82, 4.27, 10.0], [1.827, 9.755, 9.733], [9.418, 9.768, 7.694], [0.135, 2.588, 10.601], [7.075, 5.268, 9.769], [4.27, 8.884, 11.916], [4.502, 5.057, 9.446], [3.86, 3.095, 8.22], [1.38, 1.75, 6.792], [6.755, 5.609, 5.339], [0.337, 5.669, 12.414], [4.432, 7.739, 9.511], [10.026, 8.776, 5.346], [5.055, 3.831, 6.08], [8.586, 6.67, 12.212], [8.214, 1.673, 10.372], [8.08, 2.36, 7.787], [4.739, 7.59, 11.08], [9.447, 5.461, 11.572], [0.447, 7.236, 16.703], [10.437, 7.407, 7.544], [9.412, 1.711, 12.793], [5.292, 5.45, 6.013], [2.692, 6.386, 6.364], [2.524, 0.648, 9.409], [8.342, 5.941, 8.973], [6.36, 7.52, 11.233], [9.618, 5.661, 9.956], [0.071, 2.704, 6.705], [8.96, 0.892, 5.728], [2.082, 4.184, 9.944], [1.661, 2.98, 10.925], [1.483, 7.834, 11.568], [0.864, 9.181, 10.89], [9.948, 10.167, 6.196], [8.339, 5.241, 7.532], [8.464, 3.611, 5.514], [7.286, 1.74, 9.038], [0.623, 10.257, 12.01], [6.787, 0.545, 13.4], [5.439, 3.952, 11.553], [4.161, 2.634, 6.698], [5.199, 0.071, 7.847], [8.218, 5.172, 5.913], [0.951, 0.298, 6.194], [2.693, 2.35, 6.026], [10.4, 7.28, 5.914], [2.547, 5.174, 7.457], [3.906, 0.121, 8.825], [10.081, 8.694, 10.032], [8.208, 7.57, 8.813], [5.4, 6.366, 7.38], [3.919, 6.022, 5.33], [6.625, 0.3, 8.554], [1.715, 1.569, 8.355], [2.594, 1.629, 10.73], [4.995, 1.237, 6.721], [9.597, 8.398, 8.544], [3.162, 4.442, 8.785], [3.12, 7.67, 7.258], [1.366, 6.71, 5.512], [7.075, 7.02, 12.596], [8.507, 9.389, 15.552], [2.523, 9.41, 23.386], [2.524, 5.912, 23.391], [4.174, 4.475, 13.923], [5.238, 4.378, 19.254], [2.521, 2.41, 23.387], [6.856, 7.95, 15.821], [3.862, 5.924, 19.524], [2.221, 9.656, 18.145], [3.388, 0.808, 17.993], [10.983, 2.395, 19.634], [5.336, 6.523, 15.742], [5.55, 2.747, 15.743], [4.928, 4.162, 21.377], [6.526, 7.804, 17.84], [10.178, 4.168, 21.376], [3.674, 7.661, 22.962], [3.817, 4.093, 17.856], [8.948, 9.204, 18.999], [10.181, 7.66, 21.378], [10.703, 8.077, 13.934], [3.67, 0.661, 22.959], [7.449, 0.663, 21.574], [10.562, 9.006, 15.682], [1.088, 9.41, 21.857], [6.339, 5.912, 21.861], [4.83, 7.702, 19.233], [8.0, 7.595, 19.303], [10.175, 0.667, 21.374], [2.203, 4.162, 21.572], [10.214, 9.414, 23.325], [10.212, 2.415, 23.327], [0.93, 4.332, 17.613], [10.216, 5.912, 23.333], [6.386, 5.682, 13.2], [8.213, 6.533, 15.708], [9.685, 5.638, 16.568], [10.212, 4.219, 19.238], [7.453, 4.164, 21.571], [9.105, 6.092, 18.632], [10.611, 0.446, 14.838], [6.352, 4.369, 17.568], [4.924, 0.662, 21.377], [7.775, 5.912, 23.39], [4.965, 9.413, 23.335], [2.139, 2.563, 15.218], [4.844, 4.58, 16.052], [8.92, 0.663, 22.959], [3.798, 9.387, 19.456], [4.965, 5.91, 23.33], [8.924, 7.661, 22.961], [2.208, 7.662, 21.571], [3.671, 4.16, 22.961], [7.772, 2.414, 23.388], [7.455, 7.661, 21.573], [6.335, 2.413, 21.861], [7.774, 9.411, 23.388], [9.922, 0.434, 19.272], [1.099, 5.661, 19.715], [6.336, 9.411, 21.862], [5.849, 2.438, 19.628], [6.369, 6.097, 19.792], [1.085, 2.412, 21.858], [2.108, 9.388, 16.039], [8.922, 4.163, 22.96], [2.199, 0.661, 21.57], [2.391, 5.657, 18.121], [1.087, 5.913, 21.861], [8.434, 1.571, 18.639], [5.109, 0.494, 19.184], [4.93, 7.668, 21.38], [4.962, 2.412, 23.329], [4.19, 6.251, 11.859], [4.211, 1.058, 15.94], [0.449, 0.29, 17.514], [10.692, 2.352, 16.451], [6.816, 8.194, 13.677], [5.269, 9.839, 13.371], [3.346, 7.595, 15.485], [8.461, 1.981, 15.71], [7.26, 2.467, 17.292], [3.179, 7.629, 17.766], [1.651, 1.069, 13.343], [5.074, 9.239, 15.341], [6.0, 0.756, 17.431], [1.808, 3.257, 12.521], [10.61, 4.481, 15.123], [9.07, 3.788, 17.476], [8.553, 0.648, 14.295], [2.87, 5.407, 16.012], [1.922, 4.428, 14.315], [6.258, 9.31, 19.799], [1.058, 9.595, 19.738], [3.718, 0.501, 13.813]]}, "notes_on_the_results": {"known_limit": "Where our DFT code holds a lanthanide's 4f shell in the core, it uses pslibrary's PAW files with an added f projector. That projector was set by agreement with VASP, so a repeat in VASP isn't wholly independent. "}, "run_times": ["melt and quench of 2 cells with the learned potential PET-MAD, 64 runs (166 atoms): 2,493 to 5,575 s each on 4 vCPUs (AMD EPYC, Intel Xeon).", "r²SCAN relaxation in our DFT code, 127 runs (166 atoms): 112 to 939 s each on 16 vCPUs (AMD EPYC, Intel Xeon).", "HSE06 single point in our DFT code, 4 runs (166 atoms): 434 to 899 s each on 16 vCPUs (AMD EPYC, Intel Xeon)."]}